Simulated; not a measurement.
{"fragment": "RuHCl(CO)3", "formula": "RuC3HO3Cl", "face": "Ru(0001)", "about": "Part of a network of reactions for the thermal atomic layer deposition of Ru on itself. The slab was cut from the crystal at rev-vdW-DF2's lattice (a = 2.711, c = 4.276 Å), and is 6.4 Å thick, with its lowest 50% of atoms held. In rev-vdW-DF2's tests of this slab with Cl, CO and an adatom, a finer k-mesh than the energies' moved an energy of adsorption by up to 0.01 eV (0.5%), a wider cell (where the site was the same) by 0.01 eV (0.6%), and more held layers by 0.07 eV (3.3%), where the percentages are of those energies' mean size.", "method": "Plane-wave PAW DFT. rev-vdW-DF2 made the structures and vibrations, from starts that learned potentials proposed, and r²SCAN+rVV10, optB88-vdW and RPBE are single points on those structures. optB88-vdW is close kin to rev-vdW-DF2, so their agreement shows little, and RPBE has no dispersion, so it binds large fragments too weakly. A star marks what is adsorbed. Each fragment is alone in its cell on a clean face, where a film that grows is crowded and rough. Energies are electronic, with no zero-point energy unless they say so. The slab is Ru64, with its lowest 32 atoms held, in a cell of 1.02 nm² by 25 Å, with a dipole correction. Its k-mesh is 2×2 shifted for structures and 3×3 shifted for energies, which are extrapolated from a Gaussian smearing of 0.2 eV. Each energy had a search for lower electronic states. rev-vdW-DF2's also tested for a magnet, and the other methods have spin only where it found one. Free molecules and solids were relaxed in rev-vdW-DF2 too, in cells and meshes of their own, and each method has one cutoff for them and the slab. Atoms count as bonded within 1.22 times the sum of their covalent radii plus 0.1 Å, and hollows of different stacking aren't told apart. Wavenumbers are with the slab held still, so by the reduced mass the stretch of a bond to one of its atoms is too low, by up to about half where that atom is much the lighter.", "search": "The learned potential PET-MAD relaxed 112 starts, which were made by docking it at random sites. It then tried 96 changes to the lowest. Another learned potential relaxed 144 more starts. DFT relaxed 6 of the proposed structures.", "known_errors": ["Against 9 binding energies of H, O and small molecules on Ru, Rh and Ir, derived from measurements, the mean absolute error was 0.33 eV (29% of the mean size) in rev-vdW-DF2, 0.49 (43%) in r²SCAN+rVV10, 0.33 (29%) in optB88-vdW and 0.29 (25%) in RPBE. In rev-vdW-DF2, all of them were too strong. RPBE's error is mostly that of NH₃ and two alkanes, which it binds too weakly or not at all. In rev-vdW-DF2, 7 differences between them of over 0.2 eV (0.61 on average) were 25% off, and 100% had the right sign. So rev-vdW-DF2 missed our pass mark (0.2 eV and 25%, with differences under 50% off and 85% right in sign). Trends between faces are barely tested. No measured case had a halogen, a precursor or a large ligand, or was on Mo or a compound.", "In all 26 whole reactions that were checked against tabulated enthalpies (of metal halides, carbonyls and RuO₄), all four methods put the way from the gaseous precursor to the film too far uphill, by a mean 1.6 to 1.9 eV a molecule (47% to 57% of the mean size). Their spread doesn't show this error, and how it's shared among the steps is unknown.", "A random 75 early fragments were searched again, about three times as hard and from another seed. In rev-vdW-DF2 that found a state over 0.1 eV lower (3% of a mean formation energy) in 6 of them, by at most 0.8 eV. The larger ones among them had had about 50 to 65 starts on PET-MAD, where later ones have 112."], "first_starts_that_became_something_else_on_PET-MAD": {"RuCl(CO)3* + H*": 26, "RuHCl(CO)2* + CO*": 14, "RuH(CO)3* + Cl*": 5, "Ru(CO)3* + Cl* + H*": 2, "others": 1}, "formation_energy_eV": {"reaction": "Ru(solid) + 3 CH4(g) + 3 H2O(g) + HCl(g) → RuHCl(CO)3* + 9 H2(g)", "rev-vdW-DF2": 2.01, "r²SCAN+rVV10": 2.18, "optB88-vdW": 1.82, "RPBE": 3.99, "range": "2.17 eV, 87% of their mean size (0.36 eV without RPBE)", "signs": "agree"}, "in_rev-vdW-DF2": {"bonded": "Ru to 3 Ru; C to 2 Ru; O to 1 Ru; C to 3 Ru; Cl to 1 Ru; H to 1 Ru", "bonds_to_the_slab_Å": {"Ru1–Ru(s)": [2.67, 2.73, 2.79], "C2–Ru(s)": [2.1, 2.44], "O3–Ru(s)": [2.22], "C6–Ru(s)": [2.03, 2.08, 2.18], "Cl8–Ru(s)": [2.42], "H9–Ru(s)": [1.93]}, "own_bonds_Å": {"Ru1–C2": 1.92, "C2–O3": 1.23, "Ru1–C4": 1.92, "C4–O5": 1.15, "Ru1–O7": 2.29, "C6–O7": 1.24, "Ru1–Cl8": 2.52, "Ru1–H9": 1.71}, "bader_charge_e": -1.18, "bader_charges_e": {"Ru1": 0.72, "C2": 0.55, "O3": -1.09, "C4": 0.97, "O5": -1.09, "C6": 0.43, "O7": -1.06, "Cl8": -0.45, "H9": -0.18}, "work_function_eV": {"clean": 5.3, "with_it": 5.68}, "d_band_centre_of_the_bonded_atoms_when_clean_eV": -1.46, "largest_move_of_a_slab_atom_Å": 0.08, "wavenumbers_cm-1": "47 56 72 90 107 147 160 163 205 225 259 263 280 355 368 388 414 431 435 477 542 671 875 1463 1493 1513 2019", "poses_and_their_eV_above_it_on_the_structures_mesh": [["Ru to 3 Ru; C to 2 Ru; O to 1 Ru; C to 3 Ru; Cl to 1 Ru; H to 1 Ru", 0.0], ["Ru to 3 Ru; C to 1 Ru; C to 3 Ru; Cl to 1 Ru; H to 1 Ru", 0.09], ["Ru to 3 Ru; C to 2 Ru; O to 1 Ru; C to 3 Ru; Cl to 1 Ru; H to 1 Ru", 0.15], ["Ru to 3 Ru; C to 2 Ru; O to 1 Ru; Cl to 3 Ru; H to 1 Ru", 0.23]], "structure_Å": "Ru1 0.00 0.00 2.25; C2 -1.28 1.36 1.82; O3 -2.35 1.86 2.17; C4 -0.50 0.13 4.10; O5 -0.84 0.23 5.19; C6 1.26 -2.23 1.39; O7 1.03 -2.02 2.59; Cl8 2.21 1.21 2.41; H9 -1.33 -1.03 1.95; Ru(s) -1.54 -0.76 0.05; Ru(s) 1.19 -0.71 -0.03; Ru(s) -0.17 1.62 0.05; Ru(s) -2.91 1.66 0.03; Ru(s) -0.21 -3.11 0.06; Ru(s) 2.56 -3.08 0.08; Ru(s) 2.52 1.60 0.05"}, "doubts": ["Some of these results are doubtful; see the notes after them."], "notes_on_the_results": {"doubts": ["It has a ligand that touches its Ru only by another atom than the usual C, which is 2.70 Å away.", "In DFT 1 of its 6 starts didn't stay whole, and the lowest of those became RuH(CO)3* + Cl*, so this minimum may be a high and short-lived one, whose energy is no guide to how strongly the face binds it."]}, "run_times": ["a search for a fragment's poses with the learned potential PET-MAD (73 atoms): 705 s on 16 vCPUs (Intel Xeon).", "relaxations with a learned potential, and not DFT (73 atoms): 34 s on one shared H100.", "rev-vdW-DF2 relaxation of a slab, 7 runs (64 to 73 atoms): 29 to 552 s each on 16 vCPUs (AMD EPYC, Intel Xeon).", "rev-vdW-DF2 single point on a slab, with a search for lower electronic states, 4 runs (64 to 73 atoms): 18 to 990 s each on 16 vCPUs (AMD EPYC, Intel Xeon).", "r²SCAN+rVV10 single point on a slab, with a search for lower electronic states, 2 runs (64 to 73 atoms): 115 to 175 s each on 16 vCPUs (AMD EPYC).", "optB88-vdW single point on a slab, with a search for lower electronic states, 2 runs (64 to 73 atoms): 35 to 54 s each on 16 vCPUs (AMD EPYC).", "RPBE single point on a slab, with a search for lower electronic states, 2 runs (64 to 73 atoms): 31 to 41 s each on 16 vCPUs (AMD EPYC).", "rev-vdW-DF2 force constants of an adsorbate by finite differences in the DFT code, 2 runs (73 atoms): 471 to 1,205 s each on 16 vCPUs (AMD EPYC, Intel Xeon)."]}